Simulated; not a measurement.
{"formula": "Ni2MnGa", "space_group": "Fm-3m", "property": "Bader charges", "method": {"name": "r²SCAN, with Bader's analysis of the density", "program": "our DFT code", "known_error": "In our tests on over 100 crystals, our DFT code's and VASP's mean charges of an element differed by 0.01 e in the median, and by about 0.3 e at most, in perchlorates, where our DFT code's match a calculation with all the electrons."}, "notes": ["A Bader charge is not an oxidation state: in a salt it's usually smaller, and in an alloy it also counts how the atoms share the space.", "Our own script averages the atoms' charges, and gives any maximum of the density on a bond between two like atoms of a non-metal or metalloid to those atoms.", "Electrons between the atoms, as in an electride, count as an atom's unless the density has a maximum there.", "The remaining notes are on the crystal's structure and ground state.", "A real form can lie above another if it is made at high pressure or temperature. DFT can also misrank two forms, as r²SCAN puts rutile above anatase, and hcp Co above bcc.", "r²SCAN can give a metal moments that are too large, or that the real one lacks, and can choose the wrong order."], "caution": "The crystal's structure or ground state is in some doubt; see the notes after the results.", "values": {"mean_charges_e": {"Ni": -0.43, "Mn": 0.66, "Ga": 0.21}, "mean_basin_volumes_Å3": {"Ni": 12.6, "Mn": 10.6, "Ga": 12.3}}, "structure": {"cell": {"a": 5.769}, "sites": [["Ni", "8c", 0.25, 0.25, 0.25], ["Mn", "4a", 0, 0, 0], ["Ga", "4b", 0.5, 0.5, 0.5]], "relaxed_in": "r²SCAN", "starting_structure": "a calculated one from the Materials Project"}, "ground_state": {"method": "r²SCAN", "program": "our DFT code", "energy_above_hull_meV_per_atom": 11, "magnetic_order": "ferromagnetic"}, "notes_on_the_results": {"notes": ["The remaining notes are on the crystal's structure and ground state.", "The crystal lies 11 meV per atom above another structure of this formula, one from the Materials Project in space group I4/mmm."]}, "run_times": {"this_property": ["Our DFT code, r²SCAN single point with Bader charges (4 atoms, 16×16×16 k-mesh, spin-polarised): 58 s on 4 vCPUs (Intel Xeon)."]}}